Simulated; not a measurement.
{"formula": "Ti4Rh5Cu", "space_group": "P4/mmm", "property": "plasma frequency and Fermi velocity", "method": {"name": "r²SCAN", "program": "The DFT code and BoltzTraP2 26.3.1", "known_error": "In our tests on 28 metals, its plasma frequencies missed the measured ones by 13% in the median and were mostly too high, most of all in the magnets Fe and FeSn, at 1.7 and 2.6 times the measured."}, "notes": ["BoltzTraP2 interpolated the bands from 2310 irreducible k-points. The sums over the Fermi surface are at 300 K, without spin–orbit coupling. The plasma frequency is Drude's, unscreened. All electrons are taken to have one mean free path λ, which isn't calculated. Correlations that make electrons heavier are left out."], "values": {"plasma_frequency_eV": 3.8, "rms_fermi_velocity_1e5_m_per_s": 3.39, "resistivity_times_mean_free_path_1e-16_ohm_m2": 12.2, "lowest_plasma_frequency_eV": 1.92, "highest_plasma_frequency_eV": 4.45, "resistivity_times_mean_free_path_along_best_axis_1e-16_ohm_m2": 8.8, "resistivity_times_mean_free_path_along_worst_axis_1e-16_ohm_m2": 52.7}, "structure": {"cell": {"a": 3.127, "c": 14.641}, "sites": [["Ti", "2g", 0, 0, 0.1033], ["Ti", "2g", 0, 0, 0.3148], ["Rh", "1c", 0.5, 0.5, 0], ["Rh", "2h", 0.5, 0.5, 0.2037], ["Rh", "2h", 0.5, 0.5, 0.4019], ["Cu", "1b", 0, 0, 0.5]], "relaxed_in": "r²SCAN", "starting_structure": "a calculated one from the Alexandria database"}, "ground_state": {"method": "r²SCAN", "program": "dft", "energy_above_hull_meV_per_atom": 32, "magnetic_order": "none"}, "notes_on_the_results": {"notes": ["The plasma frequency is 4.45 eV in the ab plane and 1.92 along c, with a root mean square of 3.80. On their own k-mesh, these sums have 0.69 states per eV and atom at the Fermi level.", "The resistivity times λ is 8.80 × 10⁻¹⁶ Ω m² in the ab plane and 52.7 along c, with a harmonic mean of 12.2."]}, "run_times": {"this_property": ["r²SCAN single point with band energies (10 atoms, 324 k-points, bands at 63 k-points): 19 s on 4 vCPUs (Intel Xeon).", "r²SCAN single point with band energies, 10 runs (10 atoms, 324 k-points): from 10 s (bands at 144 k-points) to 26 s (bands at 320 k-points) on 16 vCPUs (AMD EPYC), summing to 3.0 min.", "BoltzTraP2, band interpolation and Boltzmann transport, 5 runs (10 atoms, 9 bands): from 5 s (63 irreducible k-points) to 39 s (2,310 irreducible k-points) on 4 vCPUs (AMD EPYC), summing to 64 s.", "Together these used 54 vCPU-minutes."]}}